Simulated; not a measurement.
{"formula": "SbTe2Se6", "space_group": "C2/m", "property": "Mössbauer parameters", "of": {"nucleus": "121Sb"}, "method": {"name": "r²SCAN+rVV10", "program": "dft", "known_error": "In our tests its isomer shifts missed 16 measured ones by 0.5 mm/s on average, and its quadrupole couplings missed 83 measured ones of various elements, three of them Sb's, by 10% in the median."}, "notes": ["The parameters are for atoms at rest. Velocities are for the γ ray of 37.13 keV. The coupling is eQVzz, for the ground level's tabulated quadrupole moment Q of −543 mb (Stone, IAEA, INDC(NDS)-0833, 2021).", "The isomer shift is against InSb, from the density at the nucleus by a straight line that is fitted to the measured shifts of 16 sites. In our tests that line put InSb itself at +0.47 mm/s, and not at zero. How well it ranks similar crystals hasn't been tested.", "Spin–orbit coupling is left out, which can move the gradients at and beside Sb and Te. In our tests it moved some heavy elements' by next to nothing, and Bi's in Bi₂Se₃ by over half."], "structure": {"cell": {"a": 16.924, "b": 3.878, "c": 7.674, "beta": 102.02}, "sites": [["Sb", "2a", 0, 0, 0], ["Te", "4i", 0.3335, 0, 0.6676], ["Se", "4i", 0.1696, 0, 0.0714], ["Se", "4i", 0.1643, 0, 0.598], ["Se", "4i", 0.496, 0, 0.2605]], "relaxed_in": "r²SCAN+rVV10", "starting_structure": "a calculated one from the Alexandria database"}, "values": {"sites": {"Sb": {"isomer_shift_mm_per_s": -4.4, "quadrupole_coupling_mm_per_s": -0.92, "Vzz_1e21_V_per_m2": 2.1, "asymmetry": 0.72, "Vzz_axis": "at 63° to its shortest bond (to Se)"}}}, "ground_state": {"method": "r²SCAN+rVV10", "program": "dft", "energy_above_hull_meV_per_atom": 35, "magnetic_order": "none"}, "notes_on_the_results": {"notes": ["By Löwdin's projections, Sb's valence shell holds 1.79 s and 2.54 p electrons, of which the p orbital along the axis of Vzz holds 0.82 electrons, and the two across it 0.86 each on average. These counts move charge from anions to cations, so they compare only between sites with like neighbours, and to about 0.03 electron. In our tests an imbalance of under 0.2 electron followed the gradient poorly. In a few test crystals an s electron was worth about −19 mm/s of shift, and a p electron +1."]}, "run_times": {"this_property": ["r²SCAN+rVV10 single point with electric field gradients, 2 runs (9 atoms): 23 s (972 k-points) and 28 s (1,728 k-points) on 16 vCPUs (AMD EPYC).", "r²SCAN+rVV10 single point (9 atoms, 392 k-points): 18 s on 16 vCPUs (AMD EPYC).", "Together these used 18 vCPU-minutes."]}}